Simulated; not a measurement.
{"formula": "NbF5", "space_group": "C2/m", "property": "relaxed structure and ground state", "method": {"name": "r²SCAN", "program": "dft", "in_general": "The crystal is relaxed with density functional theory in a plane-wave PAW code, using r²SCAN, a meta-GGA functional, with spin. DFT starts from a learned potential's guess (PET-MAD or PET-OMat) where that lies near the starting structure, and from the starting structure too where the guess goes far. A few collinear magnetic orders are tried wherever a moment survives, and the relaxation keeps the starting symmetry unless such an order lowers it. All this is at 0 K, for perfectly ordered crystals, without zero-point energy, spin–orbit coupling, a Hubbard U or long-range dispersion forces."}, "values": {"volume_Å3_per_atom": 14.37, "density_g_per_cm3": 3.62, "formation_energy_eV_per_atom": -3.339, "cohesive_energy_eV_per_atom": 5.14, "band_gap_eV": 5.53, "least_direct_gap_eV": 5.56, "magnetic_order": "none"}, "structure": {"cell": {"a": 9.59, "b": 14.437, "c": 5.027, "beta": 97.67}, "sites": [["Nb", "4g", 0, 0.203, 0], ["Nb", "4i", 0.2595, 0, 0.7456], ["F", "4i", 0.1296, 0, 0.438], ["F", "4i", 0.3393, 0, 0.1058], ["F", "8j", 0.109, 0.184, 0.3302], ["F", "8j", 0.1193, 0.2867, 0.8744], ["F", "8j", 0.1219, 0.0957, 0.8796], ["F", "8j", 0.1327, 0.404, 0.3501]], "relaxed_in": "r²SCAN", "starting_structure": "a calculated one from the Materials Project", "before_relaxation": {"space_group": "C2/m", "cell": {"a": 9.51, "b": 14.378, "c": 4.941, "beta": 98.57}, "sites": [["Nb", "4g", 0, 0.2051, 0], ["Nb", "4i", 0.2626, 0, 0.7419], ["F", "4i", 0.1276, 0, 0.4227], ["F", "4i", 0.3468, 0, 0.1153], ["F", "8j", 0.1129, 0.1861, 0.3434], ["F", "8j", 0.122, 0.2904, 0.873], ["F", "8j", 0.1235, 0.0963, 0.8799], ["F", "8j", 0.1273, 0.4021, 0.3538]]}}, "notes_on_the_results": {"notes": ["Relaxed NbF₅: space group C2/m, 24 atoms in the primitive cell, 14.37 Å³ per atom, 3.62 g/cm³", "Neighbours: Nb1 and Nb2 have 6 F at 1.83 to 2.08 Å [NbF₆ octahedron, uneven bonds, angles 83 to 98°]. F1, F2, F3, F4 and F6 have 1 Nb at 1.83 to 1.87 Å. F5 has 2 Nb at 2.08 Å (173° apart).", "The strongest bonds, judged by their lengths, form separate Nb₄F₂₀ groups, and the shortest contact between those is F–F at 2.64 Å.", "Formation energy: −3.339 eV per atom, from bcc Nb (space group Im-3m) and F₂ molecules.", "Cohesive energy: 5.14 eV per atom, from free atoms. The elements' own are Nb 6.43, F 0.88. The calculated values leave out spin–orbit coupling, which lowers the cohesive energy of this crystal by 0.01 eV per atom, to 5.13. That estimate has only the changes in the elements' own cohesive energies.", "Magnetism: no moments survive from a start with parallel spins.", "Band gap (r²SCAN): 5.53 eV, indirect, from Γ to the zone-boundary point k = (0, 1, 0). The least direct gap is 5.56 eV, at a point near k = (0.2, 1, 0.3). Here k is in the reciprocal axes of the conventional cell."]}, "run_times": {"this_calculation": ["r²SCAN single point (24 atoms, 36 k-points, spin-polarised): 10 s on 16 vCPUs (AMD EPYC).", "r²SCAN relaxation, 2 runs (24 atoms): 13 s (120 k-points, 2 steps) and 14 s (36 k-points, 7 steps) on 16 vCPUs (AMD EPYC).", "r²SCAN single point with band energies, 3 runs (24 atoms, 36 k-points): from 3 s (bands at 17 k-points) to 14 s (bands at 91 k-points) on 16 vCPUs, summing to 25 s.", "Together these used 17 vCPU-minutes."]}}